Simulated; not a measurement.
{"title": "The resistivity that dilute Ir adds to Mo", "method": "Plane-wave PAW DFT in our DFT code, at 570 eV with a Fermi–Dirac smearing of 0.1 eV. In a small cell of 64 sites, r²SCAN relaxed each defect from one or more shaken starts with no symmetry, and the lowest end was searched for lower electronic and magnetic states in each functional but LAK, which is run without spin, and only where r²SCAN finds no moment. A moment that gains under 0.01 eV is dropped. That form, and up to two within 0.2 eV of it, were then relaxed with their symmetry held in a large cell of 216 sites at the crystal's own lattice, which chose between them. The resistivity is that of a lone defect in the infinite metal, to all orders in the large cell's self-consistent potential (on 4×4×4 k-points), and is averaged over its equivalent sites and orientations. One at.% is one defect for each 100 of the crystal's atoms. PBEsol, RPBE and LAK take the same structure, scaled to their own volume of the crystal. It's the cold, dilute limit, with no phonons, clusters or Kondo effect, and with no spin–orbit coupling unless that is named.", "our tests": "In our r²SCAN tests on about ten symmetric defects in six good metals, a denser mesh or a smearing of 0.04 eV changed the resistivity by at most 2%, and a cell of half the size by at most 4% (or 5% for one very weak scatterer). On 28 impurities' places, about twice as many fresh starts of the same kinds found nothing lower by more than about 0.01 eV, but other kinds of start often did. The functionals' spread is no bound on the error. Where H, B, C, N, O, F, P, S, Cl or Ar stands for a host atom, it was also searched from farther off that site. That found a lower form or pair at about one site in five, as their records say. Other guests had that search only in a few roomy hosts. About 600 of the searched sites also had a wider search in VASP, which led to a still lower form or pair at about 4% of them, so some of the rest probably have one too.", "lab check": "This method passed its lab check on elemental metals. The main method differed from the measured residual resistivities of 67 solutes and vacancies, in 12 elemental metals, by 30% on average, where our limit for passing is 35%. The 6 vacancies were off by a factor of 1.6 on average (5 too high), and the 12 solutes in cobalt by a factor of 1.6 on average (11 too low). The worst was a magnetic solute, too low by a factor of 4.9 in r²SCAN, but within a quarter in three other functionals. The main method differed from 6 less certain values, among them Ru's only two, by a factor of 2.3 on average. We found no measurement for Rh, Ir or a compound.", "host": {"formula": "Mo", "structure": "bcc", "space group": "Im-3m (229)", "a, b and c in r²SCAN, Å": [3.151, 3.151, 3.151]}, "defects": [{"defect": "Ir on the Mo site", "the added resistivity in the dilute limit, in µΩ·cm per at.%, as a mean over directions": {"r²SCAN": 4.62, "PBEsol": 4.44, "RPBE": 4.65, "LAK": 4.88}, "the methods' range, as % of their mean": 9, "that resistivity from the small cell, in r²SCAN": {"relaxed": 4.66, "with the host's atoms left on their sites": 3.76, "relaxed, with spin–orbit coupling": 4.83}, "the relaxed defect, in r²SCAN": {"nearest atoms' distances from it, Å (and those of their sites in the perfect crystal)": ["8 Mo at 2.76 (2.73)", "6 Mo at 3.10 (3.15)"], "largest move of a host atom, Å": 0.05, "swelling of the crystal at a fixed number of sites, Å³, from the stress": -1.4, "Bader charge, e": -1.38}, "search": {"starts": 1}}], "series": ["The resistivity of Ir in place of an atom in conductors for wiring", "The resistivity of foreign atoms on the Mo site of Mo"], "structures, in r²SCAN": {"crystal": {"primitive vectors, Å": [[-1.5755, 1.5755, 1.5755], [1.5755, -1.5755, 1.5755], [1.5755, 1.5755, -1.5755]], "atoms, Å": ["Mo 0 0 0"], "supercell, in primitive vectors": [[6, 0, 0], [0, 6, 0], [0, 0, 6]]}, "Ir on the Mo site": {"place in the crystal, Å": [0.0, 0.0, 0.0], "nearest atoms, from there": ["Ir 0 0 0", "Mo 1.596 1.596 -1.596", "Mo -1.596 -1.596 1.596", "Mo 1.596 -1.596 1.596", "Mo -1.596 1.596 -1.596", "Mo -1.596 1.596 1.596", "Mo 1.596 1.596 1.596", "Mo 1.596 -1.596 -1.596", "Mo -1.596 -1.596 -1.596", "Mo 3.101 0 0", "Mo -3.101 0 0", "Mo 0 3.101 0", "Mo 0 0 3.101", "Mo 0 -3.101 0", "Mo 0 0 -3.101", "Mo 0 -3.149 3.149", "Mo 0 3.149 -3.149", "Mo -3.149 0 3.149", "Mo 3.149 3.149 0", "Mo 3.149 0 3.149", "Mo -3.149 3.149 0", "Mo 0 3.149 3.149", "Mo 0 -3.149 -3.149", "Mo 3.149 0 -3.149", "Mo 3.149 -3.149 0", "Mo -3.149 0 -3.149", "Mo -3.149 -3.149 0"]}}, "run_times": ["r²SCAN relaxation of the perfect crystal in our DFT code (1 atoms): 5 s on 8 vCPUs (AMD EPYC).", "r²SCAN relaxations from several starts, without symmetry, in our DFT code (64 atoms): 549 s on 16 vCPUs (AMD EPYC).", "r²SCAN search for lower electronic states in our DFT code (64 atoms): 751 s on 16 vCPUs (AMD EPYC).", "PBEsol stresses of the perfect crystal, for its volume, in our DFT code (1 atoms): 10 s on 8 vCPUs (AMD EPYC).", "PBEsol search for lower electronic states in our DFT code (64 atoms): 126 s on 16 vCPUs (AMD EPYC).", "RPBE stresses of the perfect crystal, for its volume, in our DFT code (1 atoms): 6 s on 8 vCPUs (AMD EPYC).", "RPBE search for lower electronic states in our DFT code (64 atoms): 408 s on 16 vCPUs (AMD EPYC).", "r²SCAN relaxation in our DFT code (216 atoms): 115 s on 16 vCPUs (AMD EPYC).", "r²SCAN residual resistivity in our DFT code, 3 runs (64 to 216 atoms): 33 to 406 s each on 16 vCPUs (AMD EPYC).", "PBEsol residual resistivity in our DFT code (216 atoms): 310 s on 16 vCPUs (AMD EPYC).", "RPBE residual resistivity in our DFT code, in which at least one calculation stopped for want of memory: 473 s on 16 vCPUs (AMD EPYC).", "RPBE residual resistivity in our DFT code (216 atoms): 21 s on one H200.", "LAK stresses of the perfect crystal, for its volume, in our DFT code (1 atoms): 7 s on 8 vCPUs (AMD EPYC).", "LAK residual resistivity in our DFT code, in which at least one calculation stopped for want of memory: 179 s on 16 vCPUs (AMD EPYC).", "LAK residual resistivity in our DFT code (216 atoms): 25 s on one H200.", "r²SCAN+SOC residual resistivity in our DFT code (64 atoms): 261 s on 16 vCPUs (AMD EPYC).", "r²SCAN single point on the perfect supercell in our DFT code, 2 runs (64 to 216 atoms): 11 to 58 s each on 16 vCPUs (AMD EPYC).", "PBEsol single point on the perfect supercell in our DFT code (216 atoms): 51 s on 16 vCPUs (AMD EPYC).", "RPBE single point on the perfect supercell in our DFT code (216 atoms): 58 s on 16 vCPUs (AMD EPYC).", "r²SCAN stresses of the perfect crystal, for its volume, in our DFT code (1 atoms): 6 s on 8 vCPUs (AMD EPYC)."]}